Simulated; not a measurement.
{"conductor": "Mo (bcc)", "boundary": "Σ5 (210)[001] symmetric tilt boundary", "disorientation_deg": 36.9, "guest": "B", "series": ["The resistance that guests add to the Σ5 (210)[001] symmetric tilt boundary of Mo (bcc)", "The resistance that B adds to conductors' grain boundaries"], "method": "Landauer transmission at zero bias between two semi-infinite perfect crystals, from plane-wave PAW DFT in our DFT code, in r²SCAN, PBEsol and LAK (the meta-GGA of Lebeda, Aschebrock and Kümmel), all on one structure. The junction's potential comes from a slab of 277 atoms, with about 15 Å or more of each crystal, k-points that span 38 Å or more, a Gaussian smearing of 0.1 eV and no search for lower electronic states. Each crystal's potential comes from a bulk run of its own. The plane waves fade out smoothly around 450 eV in r²SCAN, 300 eV in PBEsol and 570 eV in LAK. The conductance per area, G, is averaged over the electrons' energies at 300 K, with the atoms at rest, and is summed over 354 inequivalent k-points in r²SCAN, which the program refined. With G₁ and G₂ the perfect crystals' ballistic conductances, the specific resistance is 1/G − (1/G₁ + 1/G₂)/2, a formula that takes the arriving electrons' directions to be randomised. 1 fΩ m² is 10⁻¹⁵ Ω m². Those sizes and methods are of the cell with 1.13 guests per nm². The clean boundary has the same cutoffs, in its own repeat.", "structure_found_by": "The clean boundary is flat, ordered and at 0 K. 8,089 trials on interatomic potentials, ranked by the learned potential PET-MAD, proposed its forms. r²SCAN relaxed the best in a periodic bicrystal, whose boundaries are about 13 Å apart, and this is the lowest that ended soundly, or the simplest that ties with it. It was then set between two perfect crystals at r²SCAN's lattice, which were held at the offset of that bicrystal's grains, and r²SCAN relaxed the 19 Å between them again, in a slab with about 7 Å or more of each. At 1.13 guests per nm², a learned potential proposed the guest's sites, r²SCAN relaxed 7 of them, and the lowest sound one was taken. Every cell was relaxed as a bicrystal with guests at one of its two boundaries, whose grains could part and slide, and then between perfect crystals as the clean one was. The guests are an ordered array, and not a random one. The dilute guest had no moment over 0.1 μB, so no cell has spin.", "tests": "On 15 ordered grain boundaries in 11 conductors, 25 Å of each crystal in the slab changed the resistance by at most 0.5%. Relaxing a region about 10 Å thicker around each of those boundaries changed its resistance by at most 2%. As a second code, SIESTA with TBtrans repeated 200 of our smaller ordered boundaries in PBEsol, on the same structures and by the same formula. Of those, 95 had a guest, and 183 were drawn at random. It gave no result on 2 more. Our DFT code's whole resistance differed from SIESTA's by a median 1.3%, and by at most 20%. In seven null tests, in which the guest was the host's own atom in a shaken supercell, the resistance came within 1.5% of the clean boundary's, and our margin for a real change is twice that. Without the refined run, what the guests add in the main method moved by a median 0.2% of the clean boundary's resistance, and by at most 3%, in 51 cells of 19 cases. A null test at copper's coherent twin was then 3.6% off, so without that run the margin is 7% at a boundary that reflects under a tenth.", "lab_check": "We found no usable measurement of what a known amount of an impurity adds to a boundary's resistance. On elemental metals' clean boundaries this method missed its lab check, as in earlier studies, since real polycrystals resisted up to several times as much.", "the_dilute_site": {"about": "In r²SCAN, PBEsol and RPBE, on r²SCAN's structures, scaled to each method's lattice, at a fixed length and at 0 K. A negative energy favours the boundary over the guest's lowest site in the bulk. In 20 tests, twice the area moved such an energy by about 0.04 eV on average (3 to 6% of the mean size), and by 0.2 eV at most. The lab check above isn't of these energies.", "sort": "in place of Mo", "distance_from_the_boundary's_plane_A": 0.93, "segregation_energy_eV": {"r²SCAN": -3.21, "PBEsol": -3.24, "RPBE": -3.0}}, "by_coverage": [{"guests_per_nm2": 1.13, "guests'_spacing_along_their_rows_and_between_those_A": [7.0, 12.6], "doubts": ["Some of these results are doubtful; see the notes after them."], "results": {"r²SCAN": {"specific_resistance_fOhm_m2": 0.863, "conductance_per_fOhm_m2": 0.5924, "perfect_crystal's_ballistic_conductance_per_fOhm_m2": 1.21, "percent_of_channels_reflected": 51.1, "program's_estimate_of_the_k_sum's_error_in_the_conductance_percent": 0.9}, "PBEsol": {"specific_resistance_fOhm_m2": 0.817, "conductance_per_fOhm_m2": 0.619, "perfect_crystal's_ballistic_conductance_per_fOhm_m2": 1.25, "percent_of_channels_reflected": 50.6, "program's_estimate_of_the_k_sum's_error_in_the_conductance_percent": 0.8}, "LAK": {"specific_resistance_fOhm_m2": 0.914, "conductance_per_fOhm_m2": 0.5646, "perfect_crystal's_ballistic_conductance_per_fOhm_m2": 1.17, "percent_of_channels_reflected": 51.6, "program's_estimate_of_the_k_sum's_error_in_the_conductance_percent": 0.8}}, "clean_boundary's_specific_resistance_fOhm_m2": {"r²SCAN": 0.946, "PBEsol": 0.907, "LAK": 0.991}, "added_resistance_fOhm_m2": {"r²SCAN": -0.083, "PBEsol": -0.09, "LAK": -0.078}, "added_as_percent_of_the_clean": {"r²SCAN": -9, "PBEsol": -10, "LAK": -8}, "agreement": "All 3 methods with a value have it lower the resistance, by 8% to 10%.", "in_r²SCAN": {"guest's_neighbours_within_1.25_times_its_shortest_bonds_A": {"Mo": [2.28, 2.29, 2.3, 2.3, 2.32, 2.32, 2.34, 2.36]}, "widening_over_the_clean_boundary_A": -0.08, "grains'_slide_from_the_start_A": 0.49, "largest_change_in_a_distance_under_3.5_A_from_the_start_A": 0.87, "guest's_Bader_charge_e": -1.11}, "notes_on_the_results": {"doubts": ["From its start at the searched site the grains slid by 0.5 Å, and neighbours' distances changed by up to 0.9 Å. So the boundary has changed its form, and the added resistance includes that.", "In r²SCAN and PBEsol and LAK this cell or the clean one lacks the second, refined self-consistent run, so their difference is less sure."]}}], "the_boundary": {"about": "In r²SCAN, for the clean boundary in the periodic bicrystal. A bond joins atoms within 3.8 Å. An atom is disturbed if its neighbours lie, as a root mean square, over a tenth of the shortest bond from their places in either grain.", "lattice_constants_A": [3.151, 3.151, 3.151], "energy_J_m2": 2.16, "excess_volume_A3_per_A2": 0.24, "repeat's_area_A2": 88.8, "the_boundary's_plane_is": "no mirror or glide plane", "disturbed_atoms_per_nm2": 34.9, "net_bonds_missing_per_nm2": 2.3, "shortest_distances_A": {"bicrystal": {"Mo–Mo": 2.51}, "bulk": {"Mo–Mo": 2.73}}}, "structure_at_1.13_guests_per_nm2": {"guest's_place_among_the_atoms_between_counted_from_0": 48, "repeat_in_the_plane_A": [[12.6031, 0.0, 0.0], [0.0, 7.0453, 0.0]], "lower_crystal": {"fills_the_heights_below_A": 3.377, "vectors_A": [[3.1508, 0.0, 0.0], [0.0, 7.0453, 0.0], [-1.5754, 2.1136, 0.7045]], "atoms_A": [["Mo", 11.835, 7.039, 6.547]]}, "atoms_between_A": [["Mo", 5.534, 5.633, 3.731], ["Mo", 8.682, 5.634, 3.729], ["Mo", 11.834, 5.63, 3.726], ["Mo", 2.384, 5.631, 3.727], ["Mo", 3.96, 0.703, 4.439], ["Mo", 7.108, 0.7, 4.437], ["Mo", 10.257, 0.702, 4.436], ["Mo", 0.808, 0.699, 4.427], ["Mo", 2.383, 2.809, 5.14], ["Mo", 5.534, 2.812, 5.144], ["Mo", 8.683, 2.811, 5.141], ["Mo", 11.837, 2.808, 5.135], ["Mo", 0.807, 4.934, 5.841], ["Mo", 3.959, 4.932, 5.839], ["Mo", 7.106, 4.937, 5.85], ["Mo", 10.255, 4.93, 5.834], ["Mo", 11.826, -0.006, 6.55], ["Mo", 2.389, -0.007, 6.555], ["Mo", 8.679, -0.004, 6.567], ["Mo", 5.533, -0.003, 6.569], ["Mo", 0.808, 2.09, 7.238], ["Mo", 10.258, 2.101, 7.251], ["Mo", 7.105, 2.105, 7.251], ["Mo", 3.956, 2.105, 7.257], ["Mo", 11.828, 4.211, 7.909], ["Mo", 2.391, 4.214, 7.921], ["Mo", 8.683, 4.216, 7.941], ["Mo", 5.534, 4.219, 7.949], ["Mo", 0.815, 6.361, 8.661], ["Mo", 10.249, 6.36, 8.662], ["Mo", 3.976, 6.362, 8.677], ["Mo", 7.109, 6.364, 8.693], ["Mo", 11.821, 1.366, 9.396], ["Mo", 2.387, 1.36, 9.408], ["Mo", 8.669, 1.379, 9.41], ["Mo", 5.534, 1.384, 9.417], ["Mo", 0.796, 3.495, 9.938], ["Mo", 10.257, 3.517, 9.983], ["Mo", 3.947, 3.532, 9.99], ["Mo", 7.11, 3.529, 9.987], ["Mo", 11.851, 5.656, 10.659], ["Mo", 2.384, 5.645, 10.717], ["Mo", 8.753, 5.683, 10.783], ["Mo", 5.609, 5.691, 10.792], ["Mo", 10.263, 0.701, 11.677], ["Mo", 3.875, 0.692, 11.672], ["Mo", 7.073, 0.77, 11.731], ["Mo", 11.784, 2.917, 11.992], ["B", 0.759, 4.595, 12.001], ["Mo", 2.329, 2.912, 11.995], ["Mo", 8.645, 3.024, 11.996], ["Mo", 5.473, 3.037, 11.994], ["Mo", 0.759, 0.598, 12.381], ["Mo", 8.425, 5.63, 13.251], ["Mo", 5.359, 5.633, 13.261], ["Mo", 11.709, 5.595, 13.29], ["Mo", 2.299, 5.609, 13.353], ["Mo", 10.164, 3.42, 14.011], ["Mo", 6.999, 3.384, 14.017], ["Mo", 3.857, 3.398, 14.027], ["Mo", 0.715, 3.436, 14.052], ["Mo", 8.587, 1.253, 14.553], ["Mo", 5.443, 1.25, 14.557], ["Mo", 11.728, 1.283, 14.584], ["Mo", 2.294, 1.287, 14.601], ["Mo", 10.129, 6.268, 15.308], ["Mo", 0.69, 6.268, 15.341], ["Mo", 6.991, 6.248, 15.339], ["Mo", 3.852, 6.265, 15.37], ["Mo", 8.568, 4.113, 16.053], ["Mo", 11.718, 4.125, 16.075], ["Mo", 5.427, 4.105, 16.066], ["Mo", 2.28, 4.119, 16.091], ["Mo", 10.15, 2.004, 16.739], ["Mo", 0.697, 2.007, 16.754], ["Mo", 7.003, 1.993, 16.737], ["Mo", 3.853, 2.0, 16.756], ["Mo", 11.724, 6.951, 17.445], ["Mo", 8.58, 6.941, 17.434], ["Mo", 5.433, 6.938, 17.439], ["Mo", 2.278, 6.95, 17.455], ["Mo", 10.149, 4.838, 18.148], ["Mo", 0.696, 4.835, 18.161], ["Mo", 7.002, 4.825, 18.155], ["Mo", 3.851, 4.831, 18.167], ["Mo", 11.722, 2.718, 18.863], ["Mo", 8.574, 2.713, 18.851], ["Mo", 2.274, 2.714, 18.871], ["Mo", 5.427, 2.709, 18.858], ["Mo", 0.694, 0.606, 19.558], ["Mo", 10.148, 0.602, 19.556], ["Mo", 3.848, 0.6, 19.565], ["Mo", 7.0, 0.6, 19.553], ["Mo", 5.425, 5.534, 20.273], ["Mo", 2.272, 5.537, 20.279], ["Mo", 11.723, 5.537, 20.275], ["Mo", 8.575, 5.534, 20.27], ["Mo", 6.999, 3.415, 20.967], ["Mo", 3.849, 3.417, 20.972], ["Mo", 0.696, 3.418, 20.972], ["Mo", 10.148, 3.418, 20.965], ["Mo", 8.575, 1.306, 21.678], ["Mo", 5.425, 1.306, 21.681], ["Mo", 2.273, 1.306, 21.685], ["Mo", 11.724, 1.307, 21.682], ["Mo", 10.148, 6.236, 22.379], ["Mo", 6.999, 6.236, 22.377], ["Mo", 3.848, 6.236, 22.382], ["Mo", 0.695, 6.237, 22.38]], "upper_crystal": {"fills_the_heights_above_A": 22.735, "vectors_A": [[-3.1508, 0.0, 0.0], [0.0, -7.0453, 0.0], [1.5754, -2.1136, 0.7045]], "atoms_A": [["Mo", 3.847, 0.599, 19.564]]}}, "run_times": ["r²SCAN relaxation between two leads, in our DFT code (189 atoms): 23 s on one H200.", "r²SCAN relaxation of a bicrystal and its third vector, in our DFT code, 2 runs (146 atoms): 109 to 687 s each on 32 vCPUs (AMD EPYC 9755, Intel Xeon).", "r²SCAN relaxation between two leads, in our DFT code (189 atoms): 915 s on 32 vCPUs (Intel Xeon).", "r²SCAN transmission in our DFT code (277 atoms): 519 s on one H100.", "PBEsol transmission in our DFT code, 2 runs (277 atoms): 538 to 560 s each on one H100.", "LAK transmission in our DFT code, 2 runs (277 atoms): 620 to 805 s each on one H100.", "r²SCAN transmission in our DFT code (277 atoms): 12,319 s on 32 vCPUs (Intel Xeon).", "transmission in our DFT code, with no result as it passed its time limit: 36,004 s on 32 vCPUs (Intel Xeon)."]}